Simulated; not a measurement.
{"property": "core-level binding energies and their shifts (XPS)", "surface": "hydroxylated monoclinic ZrO₂(-111), with 4.5 bridging OH per nm²", "species": "GaMe3 (trimethylgallium), adsorbed whole. Its Ga is bonded to 1 O of the surface. Within the slab 1 Zr–O bond opened.", "structure_from": "r²SCAN+rVV10 in our DFT code relaxed it, after a search with a learned potential. It's the lowest structure found in which the adsorbate stays whole, and its reactions, which may lead lower, weren't searched for. In that functional it lies at -1.37 eV from the clean slab and the free adsorbate.", "series": ["Core levels after adsorption of compounds of Ga on hydroxylated monoclinic ZrO₂(-111), with 4.5 bridging OH per nm², changing the ligands", "Core levels after adsorption of the compounds MMe3 on hydroxylated monoclinic ZrO₂(-111), with 4.5 bridging OH per nm², changing the central atom M", "Core levels after adsorption of GaMe3 on hydroxylated crystalline oxides, changing the oxide", "Core levels after adsorption of GaMe3 on monoclinic ZrO₂(-111), changing how the surface is ended"], "slab": "The slab was cut from the bulk crystal, with 3 trilayers, of which the lowest is held. Water was split on it, at places that were sought with the learned potential PET-MAD and ranked in r²SCAN+rVV10. Its back has the same ending, which is held too. Here its cell has 21 H, 78 O, 36 Zr, Ga and 3 C in all, on 1.33 nm², which makes 0.75 of the added species per nm². Every OH bridges two Zr, whereas half of those on the like face of HfO₂ are terminal, so the two differ in their sites as well as their cation.", "definition": "A binding energy is the energy that takes one electron out of that atom's core shell, with the other electrons relaxed and the nuclei held, as in the main line of an X-ray photoelectron spectrum (XPS). It counts from the clean face's vacuum level, with the substrate's own lines held where they are on the clean face, as spectra are aligned in practice. A measured spectrum counts from the sample's Fermi level, and so lies several eV lower, so it's the distances between the lines here, the substrate's included, that compare with one. A shift is this line less the other, so that a positive one is a higher binding energy. Its initial-state part is the change in the depth of the shell's Kohn–Sham level without a hole, and its final-state part is the rest, which is negative where the hole is better screened. Satellites, multiplets and vibrations are left out.", "method": "Plane-wave PAW DFT in VASP 6.6.1, in r²SCAN, HSE06 and PBEsol, all on that one structure, with a cutoff of 450 eV, real-space projectors, Gaussian smearing of 0.05 eV, the Γ point, and the Coulomb kernel cut off across the vacuum. The PAW files are H, O, Zr_sv, Ga_d and C. Each energy is the difference of two self-consistent total energies, with and without the hole (ΔSCF). The hole is spherical and has no spin, and the rest of the core is frozen. The runs have no spin. The electron leaves the slab. Our own classical correction turns the thin slab, with a hole in every cell, into a thick solid with one hole. It treats the hole as a charge in a layered dielectric (after Komsa and Pasquarello, Phys. Rev. Lett. 110, 095505, 2013), whose permittivity is the slab's own answer to a field in r²SCAN. With a hole the bands' fillings are held, with few or no empty bands, so VASP's warnings of too few bands and of their order are expected. The energy is minimised until a step gains under 3 meV, or for at most 16 steps (twice, if those still gain over 30), in PBEsol from the ground state's orbitals, and then in each other functional from the last one's. That aims at the state which grows out of the ground state, though where the hole pulls an empty level down, electrons can drift into it. Charges are Bader's, from critic2, and count the hole's own. They're only a rough guide to a shift, since a hole makes its atom's basin swell, and the border between two atoms of one element moves easily. So a species' gain of Bader electrons overstates what the hole draws from the slab, most of all where its atom is bonded to the surface. A bond here is a distance within about 0.4 Å of the sum of two covalent radii.", "scale": "The calculation gives only differences, so each functional is made to match one measured line of each element, which no shift depends on: Ga 2p3/2 at 1116.4 eV from the Fermi level in gallium (as given by the X-Ray Data Booklet), with HSE06 made to match r²SCAN on GaMe3 gas instead; C 1s at 290.84 eV in CH4 gas (as given by Wang and Chong, 2025); O 1s at 539.9 eV in H2O gas (as given by Ozaki et al., 2016); Zr 3d5/2 at 178.8 eV from the Fermi level in zirconium (as given by the X-Ray Data Booklet), with HSE06 made to match r²SCAN on ZrCl4 gas instead. ", "known_errors": "Our lab check was on OH, water and small molecules on oxides, half of them on TiO₂. r²SCAN missed 14 measured shifts between two lines of one element in one sample by 0.30 eV on average, or 11% of their mean size (HSE06 by 0.31 eV and PBEsol by 0.29 eV), and by 1.1 at most, and had the right sign in 14 of the 14 of 0.2 eV or more. It missed 4 distances between lines of unlike elements by 0.34 eV on average, or 0.16% (HSE06 by 0.26 eV and PBEsol by 0.53 eV), and by 0.5 at most. That met our own marks. It had no case like this one, with such a species on this sort of substrate, so these values' errors may be larger. A transition metal's own line in a compound is less sure: r²SCAN missed 6 measured shifts of Ti, Cr, Fe and Co between gases by 0.45 eV on average, or 18% (HSE06 by 0.30 eV). The scale of Ga and Zr is set in a metallic crystal, and carries over to other materials less well. On such scales r²SCAN's binding energies of gases were off from measurements by -0.1 to +0.1 eV for Sn, -1.2 to -0.3 eV for Ti, -1.1 to -0.3 eV for Cr, +0.3 to +0.4 eV for Fe and +0.2 to +0.9 eV for Co (at most 0.3%), and no other element was tested. A distance between such a line and another element's has that error too, and shifts between like compounds should be surer. On the molecules by which we chose the PAW files, r²SCAN's shifts differed on average from those of all-electron PySCF, whose whole core relaxes, by 0.04 eV for Ga (2%; 4 molecules; 0.29 eV in the final-state part alone), 0.05 eV for C (1%; 10 molecules; 0.03 eV in the final-state part alone), 0.03 eV for O (2%; 8 molecules; 0.05 eV in the final-state part alone) and 0.05 eV for Zr (2%; 4 molecules; 0.05 eV in the final-state part alone). In tests on a few insulators and semiconductors, a line moved by 0.03 eV on average and 0.16 at most with the holes twice as far apart, at the same coverage (21 holes, in PBEsol); by 0.03 eV on average and 0.10 at most with a thicker slab (9 holes, in PBEsol); by 0.01 eV on average and 0.08 at most with a finer k-mesh (15 holes, in PBEsol); by 0.03 eV on average and 0.13 at most with a cutoff of 600 eV and exact projectors (9 holes, in r²SCAN). Between our thin slabs of one compound, the distance of the substrate's own lines from each other varies by up to about 0.4 eV (0.7 in SrTiO₃). No shift of a surface species from a free molecule was checked against measurements, and such a one also has the error of the face's vacuum level. The lines are for this coverage, and include the field of the species in the other cells. In three PBEsol tests outside metals, a quarter of the coverage moved a line by 0.14 to 0.37 eV, or 14 to 27% of the species' change to the vacuum level. A line also depends on its structure: bonds 0.02 Å shorter moved one molecule's Hf 4f by 0.22 eV.", "substrate": {"about": "Its own lines are of a hole on one atom near the clean slab's middle, which is only 5 Å under its outermost atoms, moved by their initial-state shifts to the mean of that element's atoms there.", "binding_energy_eV": {"Zr 3d5/2": {"r²SCAN": 186.1, "HSE06": 186.12, "PBEsol": 185.78}, "O 1s": {"r²SCAN": 534.66, "HSE06": 534.63, "PBEsol": 534.83}}, "standard_deviation_of_those_atoms'_levels_in_r²SCAN_eV": {"Zr": 0.05, "O": 0.22}, "electronic_permittivity_in_the_slab's_middle_in_r²SCAN": 4.9, "change_of_the_vacuum_level_from_the_clean_face's_in_r²SCAN_eV": 0.47}, "lines": [{"line": "Ga 2p3/2", "atom": "Ga1", "which_is": "Ga in GaMe3, bonded to 3 C, and to O of the surface", "atoms_like_it_with_itself": 1, "bond_lengths_ang": {"C": [1.98, 1.99, 2.0], "surface O": [2.04]}, "height_over_the_clean_face's_outermost_heavy_atom_ang": 1.9, "binding_energy_eV": {"r²SCAN": 1120.69, "HSE06": 1120.69, "PBEsol": 1120.58}, "shifts": [{"from": "free GaMe3's Ga bonded to 3 C", "eV": {"r²SCAN": -2.47, "HSE06": -2.47, "PBEsol": -2.5}, "initial-state_part_in_r²SCAN_eV": -1.26, "final-state_part_in_r²SCAN_eV": -1.21}], "in_r²SCAN": {"bader_charge_without_and_with_the_hole_e": [1.38, 1.67], "species'_gain_of_bader_electrons_with_the_hole": 0.17, "correction_for_the_hole's_images_already_included_eV": 2.77}}, {"line": "C 1s", "atom": "C2", "which_is": "C in GaMe3, bonded to 3 H and Ga", "atoms_like_it_with_itself": 1, "bond_lengths_ang": {"H": [1.09, 1.09, 1.09], "Ga": [1.98]}, "height_over_the_clean_face's_outermost_heavy_atom_ang": 3.4, "binding_energy_eV": {"r²SCAN": 287.86, "HSE06": 287.87, "PBEsol": 287.94}, "shifts": [{"from": "free GaMe3's C bonded to 3 H and Ga", "eV": {"r²SCAN": -1.72, "HSE06": -1.72, "PBEsol": -1.73}, "initial-state_part_in_r²SCAN_eV": -0.81, "final-state_part_in_r²SCAN_eV": -0.91}], "in_r²SCAN": {"bader_charge_without_and_with_the_hole_e": [-0.45, -1.2], "species'_gain_of_bader_electrons_with_the_hole": 0.1, "correction_for_the_hole's_images_already_included_eV": 3.01}}, {"line": "C 1s", "atom": "C3", "which_is": "C in GaMe3, bonded to 3 H and Ga", "atoms_like_it_with_itself": 2, "bond_lengths_ang": {"H": [1.09, 1.1, 1.1], "Ga": [2.0]}, "height_over_the_clean_face's_outermost_heavy_atom_ang": 1.4, "binding_energy_eV": {"r²SCAN": 287.84, "HSE06": 287.86, "PBEsol": 287.9}, "shifts": [{"from": "free GaMe3's C bonded to 3 H and Ga", "eV": {"r²SCAN": -1.74, "HSE06": -1.73, "PBEsol": -1.77}, "initial-state_part_in_r²SCAN_eV": -0.38, "final-state_part_in_r²SCAN_eV": -1.36}], "in_r²SCAN": {"bader_charge_without_and_with_the_hole_e": [-0.45, -1.22], "species'_gain_of_bader_electrons_with_the_hole": 0.13, "correction_for_the_hole's_images_already_included_eV": 2.67}}, {"line": "O 1s", "atom": "O4", "which_is": "surface O bonded to H and Zr, and to Ga of the species", "atoms_like_it_with_itself": 1, "bond_lengths_ang": {"H": [0.96], "Zr": [2.14], "species Ga": [2.04]}, "hydrogen_bonds": ["accepted from O, 2.24 Å from the H"], "height_over_the_clean_face's_outermost_heavy_atom_ang": 0.4, "binding_energy_eV": {"r²SCAN": 536.14, "HSE06": 536.09, "PBEsol": 536.16}, "shifts": [{"from": "the substrate's own line", "eV": {"r²SCAN": 1.48, "HSE06": 1.46, "PBEsol": 1.33}, "initial-state_part_in_r²SCAN_eV": 0.44, "final-state_part_in_r²SCAN_eV": 1.04}], "in_r²SCAN": {"bader_charge_without_and_with_the_hole_e": [-1.32, -0.83], "correction_for_the_hole's_images_already_included_eV": 2.54}}, {"line": "Zr 3d5/2", "atom": "Zr5", "which_is": "surface Zr bonded to 6 O", "atoms_like_it_with_itself": 1, "bond_lengths_ang": {"O": [1.99, 2.13, 2.17, 2.18, 2.21, 2.22]}, "height_over_the_clean_face's_outermost_heavy_atom_ang": -1.3, "doubt": "Its energy was slow to settle, probably as electrons drifted into a level that the hole pulls down. So every functional's value may include some or all of that transfer, and a measured line may be split, or lie higher. ", "binding_energy_eV": {"r²SCAN": 186.46, "HSE06": 186.54, "PBEsol": 186.11}, "shifts": [{"from": "the substrate's own line", "eV": {"r²SCAN": 0.36, "HSE06": 0.41, "PBEsol": 0.33}, "initial-state_part_in_r²SCAN_eV": 0.32, "final-state_part_in_r²SCAN_eV": 0.04}], "in_r²SCAN": {"bader_charge_without_and_with_the_hole_e": [2.65, 2.68], "correction_for_the_hole's_images_already_included_eV": 2.32}}], "agreement_of_the_functionals": {"shifts_whose_sign_they_agree_on": 5, "shifts_whose_sign_they_disagree_on": 0, "their_mean_span": "0.06 eV, or 4% of the shifts' mean size"}, "clean_face's_top_atoms'_binding_energies_in_r²SCAN_eV": ["O bonded to H and 2 Zr, 0.0 Å deep: 535.68", "O bonded to H and 2 Zr, 0.3 Å deep: 536.22", "Zr bonded to 7 O, 1.2 Å deep: 186.55", "O bonded to 3 Zr, 1.2 Å deep: 534.07", "Zr bonded to 6 O, 1.7 Å deep: 185.88", "O bonded to 4 Zr, 2.6 Å deep: 534.58", "Zr bonded to 7 O, 2.0 Å deep: 186.24", "O bonded to 3 Zr, 1.8 Å deep: 534.34", "O bonded to 3 Zr, 2.8 Å deep: 534.17"], "structure": {"about": "In Å, with z along the outward normal. The atoms with lines are numbered, and the rest of the species and the slab's nearest atoms follow.", "cell_ang": [[11.97, 0.0, 0.0], [-4.981, 11.115, 0.0], [0.0, 0.0, 25.0]], "atoms": ["Ga1 0.00 0.00 0.00", "C2 -1.20 -0.29 1.55", "C3 1.22 -1.50 -0.50", "O4 -1.44 -0.01 -1.45", "Zr5 1.64 2.01 -3.18", "C 0.75 1.83 -0.24", "H 0.11 2.45 -0.87", "H 1.77 1.80 -0.64", "H 0.84 2.39 0.70", "H 2.02 -1.13 -1.15", "H 0.66 -2.32 -0.96", "H 1.71 -1.95 0.37", "H -0.64 -0.32 2.48", "H -1.94 0.51 1.65", "H -1.74 -1.24 1.47", "H -2.30 0.12 -1.03", "O 2.68 1.30 -4.73", "O 0.68 0.11 -3.00", "Zr -1.39 0.45 -3.54", "O 0.55 3.84 -2.80", "O 3.09 3.63 -3.04", "O -0.19 2.07 -4.42", "O 3.33 0.98 -2.19", "H -2.46 -1.98 -1.72", "H 3.85 1.54 -1.59", "O -0.15 -3.50 -2.81", "Zr 1.12 -1.96 -3.44", "O -3.40 -0.14 -3.30", "H 4.71 -1.40 -1.46", "O 3.11 -1.36 -3.66", "O 2.34 -3.76 -3.11", "O -2.49 2.27 -3.32", "O -3.03 -2.64 -2.15", "O -0.98 -1.51 -4.20", "H -2.64 4.05 -1.53", "O 5.17 -2.13 -1.88", "Zr 4.43 0.19 -3.89", "Zr 1.81 5.40 -3.49", "Zr -1.28 3.91 -3.83"]}, "run_times": ["the ground state of a slab in VASP, in PBEsol and then r²SCAN and then HSE06, with its answer to a field (139 atoms): 2,863 s on 16 vCPUs (AMD EPYC).", "a core hole of a slab in VASP, in PBEsol and then r²SCAN and then HSE06, 5 runs (139 atoms): 2,010 to 2,437 s each on 16 vCPUs (AMD EPYC, Intel Xeon)."]}